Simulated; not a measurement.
{"formula": "USn2S5", "space_group": "C2/c", "property": "Mössbauer parameters", "of": {"nucleus": "119Sn"}, "method": {"name": "r²SCAN+rVV10", "program": "dft", "known_error": "In our tests its isomer shifts missed 27 measured ones by 0.12 mm/s on average, and its splittings were typically a quarter off, and too large for tin(II)."}, "notes": ["The parameters are for atoms at rest. Velocities are for the γ ray of 23.87 keV. The splitting has the sign of eQVzz, for the excited level's tabulated quadrupole moment Q of −132 mb (Stone, IAEA, INDC(NDS)-0833, 2021).", "The isomer shift is against CaSnO₃ or SnO₂, from the density at the nucleus by a straight line that is fitted to the measured shifts of 27 sites. How well it ranks similar crystals hasn't been tested.", "Spin–orbit coupling is left out, which can move the gradients at and beside U and Sn. In our tests it moved some heavy elements' by next to nothing, and Bi's in Bi₂Se₃ by over half.", "Where the asymmetry is near 1, the signs and Vzz's axis say little.", "The remaining notes are on the crystal's structure and ground state.", "The ground state's two gaps alone don't show whether spin–orbit coupling has inverted the bands.", "With spin–orbit coupling a gap in r²SCAN+rVV10 is usually too narrow, unless the bands are inverted, so it needn't be nearer the real one than the gap without."], "caution": "The crystal's structure or ground state is in some doubt; see the notes after the results.", "values": {"sites": {"Sn": {"isomer_shift_mm_per_s": 3.57, "quadrupole_splitting_mm_per_s": 0.22, "Vzz_1e21_V_per_m2": 2.3, "asymmetry": 0.99}}}, "structure": {"cell": {"a": 13.204, "b": 6.998, "c": 9.756, "beta": 112.79}, "sites": [["U", "4a", 0, 0, 0], ["Sn", "8f", 0.1213, 0.493, 0.2137], ["S", "4e", 0, 0.8535, 0.25], ["S", "8f", 0.0916, 0.3058, 0.4676], ["S", "8f", 0.1836, 0.1676, 0.1313]], "relaxed_in": "r²SCAN+rVV10", "starting_structure": "a calculated one from the Alexandria database"}, "ground_state": {"method": "r²SCAN+rVV10", "program": "dft", "energy_above_hull_meV_per_atom": 183, "magnetic_order": "none"}, "notes_on_the_results": {"notes": ["At Sn the asymmetry is so near 1 that the quadrupole splitting and Vzz have no sign.", "By Löwdin's projections, Sn's valence shell holds 1.79 s and 1.63 p electrons, of which the p orbital along the axis of Vzz holds 0.53 electrons, and the two across it 0.55 each on average. These counts move charge from anions to cations, so they compare only between sites with like neighbours, and to about 0.03 electron. In our tests an imbalance of under 0.2 electron followed the gradient poorly. In a few test crystals an s electron was worth about +3.6 mm/s of shift, and a p electron −0.4.", "The remaining notes are on the crystal's structure and ground state.", "In r²SCAN+rVV10, a gap as narrow as this crystal's is often half the real one, or less."]}, "run_times": {"this_property": ["r²SCAN+rVV10 single point with electric field gradients (16 atoms, 120 k-points): 67 s on 16 vCPUs (Intel Xeon).", "r²SCAN+rVV10 single point (16 atoms, 120 k-points): 42 s on 16 vCPUs (Intel Xeon).", "Together these used 29 vCPU-minutes."]}}